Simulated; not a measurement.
{"title": "Mg(C₅H₅)₂(g) + NH₂* → NH(MgC₅H₅)* + C₅H₆(g), at a surface In atom on InN(10-10)", "sort": "exchange with a surface group", "process": "epitaxy on InN from the vapour, or its doping, pretreatment or contamination", "equation": "Mg(C₅H₅)₂(g) + NH₂* → NH(MgC₅H₅)* + C₅H₆(g)", "surface": "InN(10-10): the unreconstructed m-plane. It is clean but for the reacting site. The site is two bonded surface atoms (In and N), of which the first bears NH₂ and the second H. The step takes place at the first of those two atoms. In the equation, * marks a group on the surface.", "molecules": ["magnesocene"], "series": [{"series": "exchange with a surface group, as the reaction changes (crystal: InN; face: (10-10); cover of the other sites: none; other atom's group: H; at a surface In atom)", "what_changes": "the reaction", "here": "Mg(C₅H₅)₂(g) + NH₂* → NH(MgC₅H₅)* + C₅H₆(g)"}, {"series": "exchange with a surface group, as the crystal changes (reaction: Mg(C₅H₅)₂(g) + NH₂* → NH(MgC₅H₅)* + C₅H₆(g); face: (10-10); cover of the other sites: none; other atom's group: H)", "what_changes": "the crystal", "here": "InN, at a surface In atom"}], "method": {"slab": "The slab has 6 atomic layers, and was built at the bulk's r²SCAN+rVV10 lattice constants. Its lowest two layers are held, as is the underside's ending of H. The top's reconstruction and cover were chosen, and weren't tested against others. For this record DFT relaxed all but the 48 held atoms of the slab's 116 (In₄₈N₄₉H₁₉), in a periodic cell of 14.15 by 11.41 Å at 90° (1.61 nm²) that is 27.5 Å high.", "dft": "Plane-wave PAW DFT in our DFT code, with a cutoff of 510 eV (around which the plane waves fade out), a 2×2 mesh of k-points shifted from Γ by 0.5 and 0.5 of a step, Gaussian smearing of 0.02 eV and a dipole correction. Each gas is one molecule in a box, at the same cutoff. Structures were converged on r²SCAN+rVV10's own forces, to 0.03 eV/Å unless a doubt says otherwise, by our optimiser, in which a learned potential only chooses the next point. Each energy is then a single point with a search for lower electronic states, magnetic ones included. The values in HSE06-D3(BJ), rev-vdW-DF2 and RPBE are such single points on r²SCAN+rVV10's structures, and not those methods' own minima or saddles. RPBE has no dispersion term, so can put a state that dispersion binds, as it does a large adsorbed molecule, far too high.", "search": "Paths were searched with the potential PET-MAD (PET-MAD-S 1.6, learned from r²SCAN without spin), with D3(BJ) added. From 2 choices of reacting atoms it relaxed 112 poses with the bonds half made, tried to climb from 16 of them to saddles, and drove the bonds from 10 other starts, and found 14 paths, repeats included. 2 of the lowest paths were then tried in DFT. The record gives one that runs downhill from the gas if there is one, and otherwise the lowest, preferring those without side reactions. Each saddle has a negative curvature in DFT, and was followed down on both sides. A lower path, or another reaction altogether, may exist. Any barrier between the gas and the path's start wasn't searched for in DFT.", "zero_point_terms": "They are harmonic, from the vibrations of 16 atoms at and around the reacting bonds, with all the others held. Each is for r²SCAN+rVV10's own states, and needn't suit a method whose value is between others. None is given for a value whose free molecule isn't wholly among those atoms.", "warnings": "The optimiser's points go through the program's interface for dynamics, which can warn of a trajectory's energy whenever the search jumps to an unrelated structure. A real change of electronic state at a given structure shows against its single point, and is then listed as a doubt."}, "known_errors": ["This sort of step hasn't been checked against measurements. Where 17 of our saddles' energies from the gas were set against experiments, mostly for small molecules on silicon and metals, r²SCAN+rVV10 was off by 0.38 eV on average (70% of their mean size), and too low in 16. On the same structures the error was 0.30 eV (55%) in rev-vdW-DF2, 0.28 eV (51%) in RPBE.", "In 94 random steps of this kind, a second search with two to four times the tries found a path more than 0.1 eV lower, or one with no barrier, in 6, where barriers averaged 1.0 eV. Six slower ones hadn't ended, and neither search can find a mechanism that wasn't among its routes.", "On our structures, mostly of non-metals, VASP's single points repeated 133 of r²SCAN+rVV10's barriers to 0.008 eV on average (1% of their mean size), and 159 reaction energies to 0.012 eV (1%). A finer k-mesh moved such values by under 0.01 eV on average (under 1%), and by 0.17 eV at most.", "Energies are electronic ones, extrapolated to no smearing, with no zero-point, thermal or entropy terms and no spin–orbit coupling. They hold for this slab and coverage, and the slab's size wasn't varied for this case."], "doubts": ["Some of these results are doubtful; see the notes after them."], "reacting_bonds": {"site_and_mechanism": "the two bonds swap partners", "bonds_to_form": ["Mg117–N114", "C118–H116"], "bonds_to_break": ["Mg117–C118", "N114–H116"], "bonds_free_to_break_or_stay": ["Mg117–C119", "Mg117–C120", "Mg117–C121", "Mg117–C122"]}, "outcome": "One saddle was found on the path.", "values": [{"quantity": "barrier, for a later part of the step", "definition": "The energy of the saddle less that of the path's start.", "eV": {"r²SCAN+rVV10": 2.45, "HSE06-D3(BJ)": 2.6, "rev-vdW-DF2": 2.19, "RPBE": 1.96}, "agreement": "The slab's 3 methods with dispersion span 0.41 eV, or 17% of r²SCAN+rVV10's value.", "zero_point_term_to_add_eV": {"r²SCAN+rVV10": -0.12}}, {"quantity": "saddle's energy from the gas, for a later part of the step", "definition": "The energy of the saddle less that of the reactants apart. It's negative where the saddle lies below the gas's level.", "eV": {"r²SCAN+rVV10": -0.15, "HSE06-D3(BJ)": -0.33, "rev-vdW-DF2": -0.07, "RPBE": 1.33}, "agreement": "The slab's 3 methods with dispersion agree on the sign, and span 0.26 eV, or 173% of r²SCAN+rVV10's value. RPBE, without dispersion, has the opposite sign to r²SCAN+rVV10."}, {"quantity": "reverse barrier, for a part of the step", "definition": "The energy of the saddle less that of the path's end.", "eV": {"r²SCAN+rVV10": 1.32, "HSE06-D3(BJ)": 1.41, "rev-vdW-DF2": 1.21, "RPBE": 1.19}, "agreement": "The slab's 3 methods with dispersion span 0.20 eV, or 15% of r²SCAN+rVV10's value.", "zero_point_term_to_add_eV": {"r²SCAN+rVV10": -0.09}}, {"quantity": "reaction energy", "definition": "The energy of the products apart less that of the reactants apart. It's negative where the step releases energy. The surface after was relaxed from this path's end, and may not be in its lowest form.", "eV": {"r²SCAN+rVV10": -0.37, "HSE06-D3(BJ)": -0.58, "rev-vdW-DF2": -0.38, "RPBE": 0.1}, "agreement": "The slab's 3 methods with dispersion agree on the sign, and span 0.21 eV, or 57% of r²SCAN+rVV10's value. RPBE, without dispersion, has the opposite sign to r²SCAN+rVV10."}, {"quantity": "reaction energy before anything leaves", "definition": "The energy of the path's end less that of the reactants apart.", "eV": {"r²SCAN+rVV10": -1.47, "HSE06-D3(BJ)": -1.73, "rev-vdW-DF2": -1.27, "RPBE": 0.14}, "agreement": "The slab's 3 methods with dispersion agree on the sign, and span 0.46 eV, or 31% of r²SCAN+rVV10's value. RPBE, without dispersion, has the opposite sign to r²SCAN+rVV10."}, {"quantity": "desorption energy of what leaves", "definition": "The energy of the products apart less that of the path's end. It includes the surface's relaxation afterwards, and no barrier to it was searched for.", "eV": {"r²SCAN+rVV10": 1.1, "HSE06-D3(BJ)": 1.15, "rev-vdW-DF2": 0.9, "RPBE": -0.04}, "agreement": "The slab's 3 methods with dispersion agree on the sign, and span 0.25 eV, or 23% of r²SCAN+rVV10's value. RPBE, without dispersion, has the opposite sign to r²SCAN+rVV10.", "zero_point_term_to_add_eV": {"r²SCAN+rVV10": -0.03}}], "rate_constants": {"about": "log₁₀ of rates in s⁻¹ over one saddle at one site, by harmonic transition-state theory. Each takes its method's energies, and r²SCAN+rVV10's quantum vibrations of the atoms that the zero-point terms cover, with those under 50 cm⁻¹ raised to that. The spread is that of the methods with dispersion. It isn't the whole error, since tunnelling, other paths, anharmonic motion and the other atoms' entropy are left out. None is given where a barrier is too low for the theory, or from a molecule that the method binds by under 3kT. They haven't been checked against measurements, and aren't rates of growth or etching.", "tables": [{"of": "From the path's start over the saddle. The molecule can desorb instead, so this doesn't rank gases by how readily they react. That saddle is only a later part's, and an earlier one may lie higher.", "rates": [{"celsius": 400, "log10_per_second": {"r²SCAN+rVV10": -4.3, "HSE06-D3(BJ)": -5.4, "rev-vdW-DF2": -2.4, "RPBE": -0.6}, "spread_in_decades": 3.0}, {"celsius": 550, "log10_per_second": {"r²SCAN+rVV10": -1.1, "HSE06-D3(BJ)": -2.0, "rev-vdW-DF2": 0.5, "RPBE": 1.9}, "spread_in_decades": 2.5}, {"celsius": 700, "log10_per_second": {"r²SCAN+rVV10": 1.1, "HSE06-D3(BJ)": 0.4, "rev-vdW-DF2": 2.5, "RPBE": 3.7}, "spread_in_decades": 2.1}]}, {"of": "Backwards from the path's end over the saddle. The molecule can desorb instead, so this doesn't rank gases by how readily they react. That saddle is only a later part's, and an earlier one may lie higher.", "rates": [{"celsius": 400, "log10_per_second": {"r²SCAN+rVV10": 4.1, "HSE06-D3(BJ)": 3.4, "rev-vdW-DF2": 4.9, "RPBE": null}, "spread_in_decades": 1.5}, {"celsius": 550, "log10_per_second": {"r²SCAN+rVV10": 5.8, "HSE06-D3(BJ)": 5.2, "rev-vdW-DF2": 6.4, "RPBE": null}, "spread_in_decades": 1.2}, {"celsius": 700, "log10_per_second": {"r²SCAN+rVV10": 7.0, "HSE06-D3(BJ)": 6.5, "rev-vdW-DF2": 7.5, "RPBE": null}, "spread_in_decades": 1.0}]}]}, "states": {"about": "All of these are r²SCAN+rVV10's, unless a key names another method. An atom's number is its place in the cell, and a bonded neighbour is any atom within about 1.3 times the sum of the covalent radii, which at a saddle can be a mere contact. Energies count from the surface before the step, with any arriving gas far away. An imaginary wavenumber is from DFT's curvature along a direction that the optimiser's model gave, so its size is a lower limit. Stiff vibrations are the harmonic ones above 1300 cm⁻¹, of the atoms around the reacting bonds alone. A slab's gap and edges are those of the whole thin slab at its k-points, surface states and underside included, so they aren't the material's own. Those points omit Γ, so they can overstate even the slab's gap, and serve only to compare states. Where a molecule has no bound empty level, its LUMO is a state of its box. The dipole is the whole cell's, and is positive where its positive end is on top.", "in_order": [{"state": "the surface before the step", "is": "a minimum", "lengths_Å": {"N114–H116": 1.02}, "stiff_vibrations_per_cm": [1545, 3436, 3535], "bonded_neighbours_Å": {"N114": "H116 1.02, H115 1.02, In2 2.24, In1 2.32", "H116": "N114 1.02"}, "bader_charges_e": {"N114": -1.24, "H116": 0.36}, "gap_eV": {"r²SCAN+rVV10": 1.12, "HSE06-D3(BJ)": 1.75}, "band_edges_from_the_vacuum_eV": {"r²SCAN+rVV10": {"highest_filled": -4.95, "lowest_empty": -3.83}, "HSE06-D3(BJ)": {"highest_filled": -5.3, "lowest_empty": -3.55}}, "dipole_e_Å": 0.87}, {"state": "the arriving gas", "is": "a molecule of MgC₁₀H₁₀", "lengths_Å": {"Mg117–C118": 2.32, "Mg117–C119": 2.32, "Mg117–C120": 2.32, "Mg117–C121": 2.32, "Mg117–C122": 2.32}, "bonded_neighbours_Å": {"Mg117": "10 C at 2.32 to 2.32", "C118": "H123 1.08, C122 1.42, C119 1.42, Mg117 2.32", "C119": "H124 1.08, C120 1.42, C118 1.42, Mg117 2.32", "C120": "H125 1.08, C119 1.42, C121 1.42, Mg117 2.32", "C121": "H126 1.08, C122 1.42, C120 1.42, Mg117 2.32", "C122": "H127 1.08, C118 1.42, C121 1.42, Mg117 2.32"}, "bader_charges_e": {"Mg117": 1.71, "C118": -0.2, "C119": -0.2, "C120": -0.2, "C121": -0.2, "C122": -0.2}, "homo_lumo_gap_eV": {"r²SCAN+rVV10": 5.24, "HSE06-D3(BJ)": 5.37}}, {"state": "the path's start", "is": "a minimum", "energy_eV": -2.61, "lengths_Å": {"Mg117–N114": 2.16, "C118–H116": 4.11, "Mg117–C118": 3.54, "N114–H116": 1.02, "Mg117–C119": 2.41, "Mg117–C120": 2.55, "Mg117–C121": 3.68, "Mg117–C122": 4.17}, "bonded_neighbours_Å": {"N114": "H116 1.02, H115 1.02, Mg117 2.16, In2 2.19", "H116": "N114 1.02", "Mg117": "N5 2.02, N114 2.16, C119 2.41, C131 2.48, C130 2.52, C120 2.55", "C118": "H123 1.08, C122 1.40, C119 1.43", "C119": "H124 1.09, C120 1.40, C118 1.43, Mg117 2.41", "C120": "H125 1.08, C119 1.40, C121 1.42, Mg117 2.55", "C121": "H126 1.09, C120 1.42, C122 1.43, In9 2.50", "C122": "H127 1.08, C118 1.40, C121 1.43"}, "bader_charges_e": {"N114": -1.37, "H116": 0.34, "Mg117": 1.7, "C118": -0.11, "C119": -0.24, "C120": -0.15, "C121": -0.2, "C122": -0.12, "sum over the atoms from the gas": 0.44}, "gap_eV": {"r²SCAN+rVV10": 1.1, "HSE06-D3(BJ)": 1.74}, "dipole_e_Å": 0.96, "other_bonds_since_the_reactants": "In1–C132, N5–Mg117 and In9–C121 formed, and In1–N114, Mg117–C128, Mg117–C129 and Mg117–C132 parted"}, {"state": "the saddle", "is": "a saddle", "energy_eV": -0.15, "lengths_Å": {"Mg117–N114": 2.08, "C118–H116": 1.24, "Mg117–C118": 2.85, "N114–H116": 1.67, "Mg117–C119": 3.39, "Mg117–C120": 3.3, "Mg117–C121": 2.74, "Mg117–C122": 2.46}, "angles_deg": {"C118–Mg117–N114": 70, "H116–N114–Mg117": 74, "C119–Mg117–N114": 79, "C120–Mg117–N114": 102, "C121–Mg117–N114": 118, "C122–Mg117–N114": 97, "Mg117–C118–H116": 50, "N114–H116–C118": 165}, "imaginary_wavenumber_per_cm": 388, "bonded_neighbours_Å": {"N114": "H115 1.02, Mg117 2.08, In2 2.12, In1 2.63", "H116": "C118 1.24", "Mg117": "N5 2.06, N114 2.08, C130 2.32, C122 2.46, C131 2.60", "C118": "H123 1.09, H116 1.24, C119 1.46, C122 1.48", "C119": "H124 1.08, C120 1.37, C118 1.46", "C120": "H125 1.08, C119 1.37, C121 1.44", "C121": "H126 1.08, C122 1.38, C120 1.44", "C122": "H127 1.08, C121 1.38, C118 1.48, Mg117 2.46"}, "bader_charges_e": {"N114": -1.46, "H116": 0.24, "Mg117": 1.7, "C118": -0.15, "C119": -0.04, "C120": -0.04, "C121": -0.11, "C122": -0.23}, "gap_eV": {"r²SCAN+rVV10": 1.16, "HSE06-D3(BJ)": 1.75}, "dipole_e_Å": 0.82, "other_bonds_since_the_reactants": "In1–C132 and N5–Mg117 formed, and Mg117–C128, Mg117–C129 and Mg117–C132 parted"}, {"state": "the path's end", "is": "a minimum", "energy_eV": -1.47, "lengths_Å": {"Mg117–N114": 2.09, "C118–H116": 1.1, "Mg117–C118": 5.82, "N114–H116": 6.08, "Mg117–C119": 6.98, "Mg117–C120": 6.77, "Mg117–C121": 5.41, "Mg117–C122": 4.7}, "bonded_neighbours_Å": {"N114": "H115 1.02, Mg117 2.09, In2 2.22, In1 2.23", "H116": "C118 1.10", "Mg117": "N5 2.05, N114 2.09, C128 2.33, C129 2.35, C132 2.40, C130 2.43, C131 2.47", "C118": "H116 1.10, H123 1.13, C122 1.48, C119 1.49", "C119": "H124 1.08, C120 1.37, C118 1.49, In11 2.70", "C120": "H125 1.08, C119 1.37, C121 1.45", "C121": "H126 1.08, C122 1.36, C120 1.45", "C122": "H127 1.08, C121 1.36, C118 1.48"}, "bader_charges_e": {"N114": -1.5, "H116": 0.06, "Mg117": 1.7, "C118": -0.06, "C119": -0.14, "C120": -0.07, "C121": -0.08, "C122": -0.06}, "gap_eV": {"r²SCAN+rVV10": 1.18, "HSE06-D3(BJ)": 1.81}, "dipole_e_Å": 0.9, "other_bonds_since_the_reactants": "N5–Mg117 and In11–C119 formed"}, {"state": "the surface after the step", "is": "a minimum", "lengths_Å": {"Mg117–N114": 2.09}, "stiff_vibrations_per_cm": [3479], "bonded_neighbours_Å": {"N114": "H115 1.02, Mg117 2.09, In2 2.21, In1 2.22", "Mg117": "N5 2.06, N114 2.09, C128 2.31, C129 2.37, C132 2.39, C130 2.48, C131 2.50"}, "bader_charges_e": {"N114": -1.5, "Mg117": 1.7}, "gap_eV": {"r²SCAN+rVV10": 1.19, "HSE06-D3(BJ)": 1.82}, "band_edges_from_the_vacuum_eV": {"r²SCAN+rVV10": {"highest_filled": -5.29, "lowest_empty": -4.1}, "HSE06-D3(BJ)": {"highest_filled": -5.67, "lowest_empty": -3.86}}, "dipole_e_Å": 0.61, "other_bonds_since_the_reactants": "N5–Mg117 formed"}, {"state": "the leaving gas", "is": "a molecule of C₅H₆", "lengths_Å": {"C118–H116": 1.1}, "bonded_neighbours_Å": {"H116": "C118 1.10", "C118": "H116 1.10, H123 1.10, C119 1.50, C122 1.50", "C119": "H124 1.08, C120 1.35, C118 1.50", "C120": "H125 1.08, C119 1.35, C121 1.46", "C121": "H126 1.08, C122 1.35, C120 1.46", "C122": "H127 1.08, C121 1.35, C118 1.50"}, "bader_charges_e": {"H116": 0.03, "C118": 0.02, "C119": -0.05, "C120": -0.04, "C121": -0.04, "C122": -0.05}, "homo_lumo_gap_eV": {"r²SCAN+rVV10": 4.15, "HSE06-D3(BJ)": 5.0}}]}, "structures": {"about": "Positions in Å of the reacting groups and the atoms that hold them, with the vacuum along +z. The slab is periodic in its plane, so two bonded atoms may be printed a cell apart. The minima and saddles are r²SCAN+rVV10's.", "the path's start": "In1 1.72 2.73 14.72; In2 5.20 2.92 14.80; N5 1.88 4.88 14.86; In9 1.81 8.68 14.76; In11 8.85 8.74 14.54; N114 4.33 3.32 16.77; H115 4.00 2.48 17.24; H116 5.07 3.67 17.37; Mg117 2.67 4.71 16.72; C118 4.38 7.73 17.43; C119 3.57 6.63 17.86; C120 2.22 7.01 17.74; C121 2.18 8.33 17.21; C122 3.53 8.78 17.09; H123 5.46 7.78 17.52; H124 3.95 5.77 18.41; H125 1.36 6.46 18.09; H126 1.32 8.99 17.30; H127 3.83 9.78 16.80; C128 1.87 1.49 17.80; C129 2.25 2.34 18.82; C130 1.54 3.57 18.67; C131 0.70 3.47 17.56; C132 0.93 2.17 16.96; H133 2.21 0.48 17.63; H134 2.97 2.13 19.60; H135 1.58 4.41 19.36; H136 -0.05 4.18 17.23; H137 0.16 1.62 16.42", "the saddle": "In1 1.84 2.75 14.92; In2 5.15 2.86 14.87; N5 1.84 4.95 14.95; In9 1.77 8.74 14.52; In11 8.86 8.73 14.53; N114 3.87 3.15 16.55; H115 3.83 2.36 17.19; H116 4.64 4.30 17.48; Mg117 2.47 4.65 16.89; C118 4.98 5.34 18.05; C119 4.63 5.15 19.46; C120 3.53 5.89 19.76; C121 3.17 6.67 18.61; C122 4.05 6.39 17.59; H123 6.03 5.41 17.77; H124 5.12 4.44 20.11; H125 2.99 5.89 20.70; H126 2.34 7.37 18.56; H127 4.08 6.89 16.62; C128 1.50 1.68 18.07; C129 1.73 2.75 18.91; C130 0.95 3.86 18.46; C131 0.21 3.45 17.34; C132 0.58 2.09 17.06; H133 1.95 0.70 18.13; H134 2.40 2.77 19.76; H135 0.80 4.80 18.99; H136 -0.53 4.05 16.82; H137 0.03 1.39 16.44", "the path's end": "In1 1.92 2.77 14.75; In2 5.06 2.83 14.90; N5 1.82 4.93 14.82; In9 1.79 8.71 14.55; In11 8.83 8.73 14.66; N114 3.42 3.00 16.38; H115 3.45 2.29 17.11; H116 8.37 6.03 18.18; Mg117 2.53 4.86 16.74; C118 8.04 6.64 17.34; C119 8.78 7.93 17.24; C120 7.88 8.97 17.29; C121 6.54 8.42 17.42; C122 6.62 7.06 17.46; H123 8.25 5.97 16.45; H124 9.86 8.02 17.26; H125 8.12 10.02 17.23; H126 5.65 9.03 17.52; H127 5.80 6.38 17.58; C128 2.09 5.19 19.00; C129 3.30 5.88 18.71; C130 2.99 6.97 17.85; C131 1.59 6.95 17.63; C132 1.04 5.85 18.32; H133 2.00 4.33 19.64; H134 4.27 5.63 19.11; H135 3.68 7.72 17.50; H136 1.02 7.67 17.06; H137 -0.01 5.57 18.34"}, "notes_on_the_results": {"doubts": ["As relaxed, the surface differs from the surface as it was built and described: it has gained 1 In–N bond.", "At the path's start Mg117–C118 parted already. No saddle was located for that, and one may lie higher.", "The path starts where Mg117–C121, Mg117–C122, Mg117–C128, Mg117–C129 and Mg117–C132 parted already. No path up to there was converged, so a higher saddle may come first."]}, "run_times": ["relaxations with the learned potential PET-MAD and D3(BJ) (116 atoms): 141 s on 8 vCPUs (AMD EPYC).", "search for the step's paths with the learned potential PET-MAD and D3(BJ) (137 atoms): 5,258 s on 16 vCPUs (AMD EPYC).", "r²SCAN+rVV10 relaxation in our DFT code, with the learned potential PET-MAD choosing the steps, 5 runs (116 to 137 atoms): 82 to 275 s each on 16 vCPUs (AMD EPYC).", "r²SCAN+rVV10 single point in our DFT code, with a search for lower electronic states, 8 runs (116 to 137 atoms): 135 to 479 s each on 16 vCPUs (AMD EPYC, Intel Xeon).", "r²SCAN+rVV10 relaxation of a molecule in our DFT code, with the learned potential PET-MAD choosing the steps, 2 runs (11 to 21 atoms): 46 to 73 s each on 8 vCPUs (AMD EPYC, Intel Xeon).", "r²SCAN+rVV10 single point of a molecule in our DFT code, with a search for lower electronic states, 2 runs (11 to 21 atoms): 45 to 107 s each on 8 vCPUs (AMD EPYC, Intel Xeon).", "r²SCAN+rVV10 search for saddles and their ends in our DFT code, with the learned potential PET-MAD choosing the steps, 3 runs (137 atoms): 3,127 to 12,893 s each on 16 vCPUs (AMD EPYC, Intel Xeon).", "rev-vdW-DF2 single point of a molecule in our DFT code, with a search for lower electronic states, 2 runs (11 to 21 atoms): 21 to 51 s each on 8 vCPUs (AMD EPYC, Intel Xeon).", "RPBE single point of a molecule in our DFT code, with a search for lower electronic states, 2 runs (11 to 21 atoms): 12 to 26 s each on 8 vCPUs (AMD EPYC, Intel Xeon).", "HSE06-D3(BJ) single point of a molecule in our DFT code, with a search for lower electronic states (21 atoms): 11 s on one H200.", "HSE06-D3(BJ) single point of a molecule in our DFT code, with a search for lower electronic states (11 atoms): 60 s on 8 vCPUs (Intel Xeon).", "rev-vdW-DF2 single point in our DFT code, with a search for lower electronic states (116 atoms): 575 s on 16 vCPUs (Intel Xeon).", "RPBE single point in our DFT code, with a search for lower electronic states (116 atoms): 311 s on 16 vCPUs (Intel Xeon).", "HSE06-D3(BJ) single point in our DFT code, with a search for lower electronic states (116 atoms): 1,362 s on 16 vCPUs (Intel Xeon).", "rev-vdW-DF2 single points on 4 structures in our DFT code, with a search for lower electronic states (137 atoms): 1,395 s on 16 vCPUs (AMD EPYC).", "RPBE single points on 4 structures in our DFT code, with a search for lower electronic states (137 atoms): 986 s on 16 vCPUs (Intel Xeon).", "HSE06-D3(BJ) single points on 4 structures in our DFT code, with a search for lower electronic states (137 atoms): 3,926 s on 16 vCPUs (AMD EPYC).", "r²SCAN+rVV10 force constants by finite differences in our DFT code, 5 runs (116 to 137 atoms): 823 to 6,380 s each on 16 vCPUs (AMD EPYC, Intel Xeon).", "r²SCAN+rVV10 force constants by finite differences in our DFT code, 2 runs (11 to 21 atoms): 207 to 594 s each on 8 vCPUs (AMD EPYC, Intel Xeon)."]}